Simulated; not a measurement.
{"formula": "Tl3BiSc2Te6", "space_group": "C2/m", "property": "band gap", "method": {"name": "HSE06, without phonons or spin–orbit coupling, but for the values that name the coupling", "program": "dft", "known_error": "In our tests on 56 compounds of Tl, Pb or Bi, HSE06 without spin–orbit coupling missed the measured gap by 0.5 eV on average, and was usually too wide."}, "notes": ["The change that spin–orbit coupling makes to the gap is from HSE06 made self-consistent with it.", "In our tests on 16 gaps under 4 eV, HSE06 with the coupling was 0.2 eV narrower than measured on average, and it can be 1 eV narrower in an ionic crystal.", "Coordinates of k are in the reciprocal axes of the conventional cell."], "caution": "Some of these results are doubtful; see the notes after them.", "values": {"band_gap_eV": 0.56, "gap_type": "indirect", "valence_top_at": "zone-boundary point k = (0, 0, 0.5)", "conduction_bottom_at": "zone-boundary point k = (0.5, 0.5, −0.5)", "least_direct_gap_eV": 1.05, "least_direct_gap_at": "zone-boundary point k = (0, 0, 0.5)", "band_gap_with_spin_orbit_eV": 0.0}, "structure": {"cell": {"a": 7.511, "b": 13.003, "c": 8.353, "beta": 107.42}, "sites": [["Tl", "2a", 0, 0, 0], ["Tl", "4g", 0, 0.3395, 0], ["Bi", "2d", 0, 0.5, 0.5], ["Sc", "4h", 0, 0.1679, 0.5], ["Te", "4i", 0.2187, 0, 0.707], ["Te", "8j", 0.2453, 0.3252, 0.7111]], "relaxed_in": "r²SCAN+rVV10", "starting_structure": "a calculated one from the Alexandria database"}, "ground_state": {"method": "r²SCAN+rVV10", "program": "dft", "energy_above_hull_meV_per_atom": 6, "band_gap_eV": 0.37, "band_gap_with_spin_orbit_eV": 0.0, "magnetic_order": "none"}, "notes_on_the_results": {"notes": ["With the coupling, any gap is under 0.05 eV.", "The remaining notes are on the crystal's structure and ground state.", "Spin–orbit coupling takes the ground state's density of states at the Fermi level from 0.00 to 0.04 per eV per atom."]}, "run_times": {"this_property": ["HSE06 single point with band energies, 3 runs (12 atoms): from 19 s (3×3×3 k-mesh, bands at 6 k-points) to 39 s (36 k-points, bands at 4 k-points) on 16 vCPUs (Intel Xeon), summing to 93 s.", "HSE06+SOC single point with band energies (12 atoms, 3×3×3 k-mesh, bands at 3 k-points): 2.2 min on 16 vCPUs (AMD EPYC).", "Together these used 60 vCPU-minutes."]}}